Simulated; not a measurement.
{"formula": "Na5TlSn3", "space_group": "P2_1/c", "property": "refractive index and optical absorption", "method": {"name": "r²SCAN by independent particles, moved to HSE06's gap, without excitons, local fields, phonons or spin–orbit coupling", "program": "dft", "known_error": "In our tests on 54 crystals with direct gaps over 1.2 eV, it missed the refractive index measured below the gap by 3% on average, while Abbe numbers were about a quarter too high, and absorption near the edge was often only half the measured."}, "notes": ["If p, d or f levels of Tl form a band edge, spin–orbit coupling mixes them, which can brighten a weak or forbidden transition, though not one that parity forbids, and can shrink the spread between polarisations.", "Coordinates of k are in the reciprocal axes of the conventional cell."], "caution": "The crystal's structure or ground state is in some doubt; see the notes after the results.", "values": {"refractive_index_at_long_wavelengths": 4.27, "electronic_permittivity": 18.2, "refractive_index_at_589_nm": 3.75, "refractive_index_at_589_nm_by_polarisation": {"at 7° from c": 3.52, "along b": 3.51, "nearly perpendicular to the bc plane": 4.23}, "birefringence_at_long_wavelengths": 0.37, "birefringence_at_589_nm": 0.72, "abbe_number": null, "onset_of_direct_absorption_at_1_per_μm_eV": 0.72, "onset_above_band_gap_eV": 0.25, "onset_of_direct_absorption_at_10_per_μm_eV": 1.11, "direct_absorption_at_589_nm_per_μm": 68, "efficiency_of_an_ideal_solar_cell_0.5_μm_thick_by_direct_absorption_percent": 11.8}, "structure": {"cell": {"a": 7.251, "b": 13.686, "c": 11.357, "beta": 105.07}, "sites": [["Na", "4e", 0.0428, 0.088, 0.3451], ["Na", "4e", 0.0685, 0.1919, 0.0302], ["Na", "4e", 0.3386, 0.5544, 0.6595], ["Na", "4e", 0.38, 0.6096, 0.0259], ["Na", "4e", 0.4369, 0.6852, 0.3723], ["Tl", "4e", 0.223, 0.024, 0.8868], ["Sn", "4e", 0.0572, 0.6685, 0.7836], ["Sn", "4e", 0.2683, 0.0884, 0.6315], ["Sn", "4e", 0.3402, 0.2338, 0.825]], "relaxed_in": "r²SCAN", "starting_structure": "a calculated one from the Materials Project"}, "ground_state": {"method": "r²SCAN", "program": "dft", "energy_above_hull_meV_per_atom": 0, "magnetic_order": "none"}, "notes_on_the_results": {"notes": ["Every transition is moved up by 0.04 eV, which makes the least direct gap 0.58 eV, as in HSE06. The band gap in HSE06 is 0.47 eV, and without phonons nothing is absorbed between the two.", "The transition across r²SCAN's least direct gap, at a point near k = (0.08, 0, −0.49), is weak: its Kane energy 2|p|²/m is 0.25 eV, as a mean over polarisations. The first transition at that point whose mean Kane energy is 1 eV or more lies 0.82 eV higher.", "Some polarisation reaches 1 per μm at 0.67 eV, and at 0.89 eV all of them do, a spread of 0.22 eV. The first polarisation lies along b and the last at 15° from a, 90° apart.", "Up to 8 eV, the mean ε₂, smoothed by 0.1 eV, has a peak of 24 at 1.8 eV.", "Light of 589 nm lies above the direct gap, so the index there is the real part of a complex one, which we haven't tested and which can change fast with the wavelength. The mean index doesn't rise from 656 nm to 486, where it is 4.09 and 2.90, so it has no Abbe number.", "Sunlight (AM1.5G) offers 66.8 mA/cm² above the band gap of 0.47 eV, of which a film 500 nm thick on a mirror, with no reflection at its front, absorbs 59.0 by direct transitions. With only the radiative loss of a perfect absorber with that gap, a film's efficiency would be 11.8%.", "The onsets share the error of HSE06's gap. In our tests on 27 semiconductors to which it gave under 1 eV, HSE06 missed the measured gap by 0.2 eV on average.", "The remaining notes are on the crystal's structure and ground state.", "The ground state's band edges weren't searched for again with spin–orbit coupling, so its gap with that may be too wide.", "In r²SCAN, a gap as narrow as this crystal's is often half the real one, or less."]}, "run_times": {"this_property": ["HSE06 single point with band energies (36 atoms, 6 k-points, bands at 12 k-points): 78 s on 32 vCPUs (AMD EPYC).", "r²SCAN single point with independent-particle optics (36 atoms, 36 k-points, 18-point k-mesh for the optics, 389 bands, k·p interpolation between the k-points): 2.1 min on 16 vCPUs (AMD EPYC).", "r²SCAN single point with independent-particle optics (36 atoms, 36 k-points, 1 k-point for the optics, 57 empty bands): 61 s on 16 vCPUs (AMD EPYC).", "Together these used 91 vCPU-minutes."]}}